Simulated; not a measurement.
{"material": "Nb₄N₅ on InP(001)", "family": "metallic compounds on III–V and II–VI semiconductors", "design": {"semiconductor": "InP", "face": "(001)", "contact": "Nb4N5"}, "name": "Nb₄N₅ on InP(001)", "semiconductor": "InP", "semiconductor_face": "(001)", "contact": "Nb4N5", "contact_structure": "relaxed from COD 1539323", "contact_space_group": "I4/m", "spin": "none, so any magnetic order is left out", "terminating_element": null, "segregated_element": null, "method": "Periodic cells of alternating semiconductor and contact, each with two interfaces and its own orientation of the contact, which takes the strain. The learned potential PET-MAD chose each cell's endings and arrangement. Our DFT code then relaxed all but the semiconductor's middle in r²SCAN (PAW, 480 eV). A barrier joins r²SCAN's Fermi level to the bulk's HSE06 band edges through the electrostatic potential in that middle, with spin–orbit coupling in the valence edge. It and the interface energy are means of the cell's two interfaces. The interface energy is against the bulk semiconductor and the strained contact, whose strain energy is the learned potential's, at the chemical potentials given, and against the pure element for any added atoms. A relaxation has settled once its forces are under 0.12 eV/Å and the next step promises under 0.03 eV, or once they are under 0.35 eV/Å and two steps have gained under 0.03 eV.", "check_against_measurements": {"summary": "This method failed its comparison with measurements on such contacts. Against 47 published barriers of cleanly laid contacts on III–V crystals, nearly all pure metals and two on an antimony-covered face, it was 0.30 eV off (root mean square), and 0.19 eV too low on average. The difference between two contacts on one crystal was 0.22 eV off, which is worse than the 0.17 eV of predicting none, though the difference between two semiconductors under one metal did beat that. These compounds, the ordered alloys and interface energies are unchecked. So these values are this method's, and aren't known to be a real contact's.", "properties": {}}, "notes": ["every interface is clean and at 0 K; the search lets the outer 3 to 4 Å of each crystal mix, which for a reactive metal can take up most or all of the contact, as that may be only 11 Å thick", "the search is short and can miss the lowest arrangement, and the barriers have no image lowering or band bending", "the k-mesh is shifted to leave out the zone's centre, so states at a band's very edge aren't sampled; a negative barrier means that the Fermi level lies in the band, and its size is rough", "VASP supplied the band edges' small steps from the k-mesh to the true extrema, and the spin–orbit shift"], "caution": "Some of these results are doubtful; see the notes after them.", "electron_barrier_eV": 0.43, "hole_barrier_eV": 0.91, "hse06_band_gap_eV": 1.34, "interface_energy_J_per_m2": 1.52, "values_are": "means over the cells", "cells_without_a_result": 0, "barrier_standard_error_eV": 0.12, "barrier_standard_error_is": "from the difference between a cell's two interfaces", "chemical_potentials_against_the_elements_eV": {"In": -0.38, "P": -0.38, "Nb": -1.39, "N": -1.11}, "cells": [{"contact_face": "(110)", "contact_strains_percent": [5.4, -4.7], "area_angstrom2": 104.6, "formula": "In50N69Nb60P54", "electron_barrier_eV": 0.58, "hole_barrier_eV": 0.76, "interface_energy_J_per_m2": 1.73, "rough_electron_barriers_at_the_semiconductors_upper_and_lower_faces_from_the_field_in_its_middle_eV": [0.7, 0.46], "k_mesh": [4, 2, 1], "largest_force_eV_per_angstrom": 0.164, "relaxation_settled": true, "thickest_mixed_layer_angstrom": 0.0, "contact_atoms": 129, "contact_atoms_over_3.6_angstrom_from_the_semiconductors": 91, "structure_from_the_learned_potential": {"lattice_angstrom": [[8.349, 0.0, 0.0], [0.0, 12.523, 0.0], [-1.134, 3.75, 40.144]], "species": ["Nb", "Nb", "Nb", "Nb", "Nb", "N", "N", "N", "N", "N", "Nb", "Nb", "Nb", "N", "Nb", "Nb", "N", "N", "N", "N", "Nb", "Nb", "Nb", "N", "N", "N", "N", "N", "Nb", "Nb", "N", "Nb", "Nb", "Nb", "N", "N", "N", "Nb", "Nb", "P", "P", "P", "P", "P", "P", "In", "In", "In", "In", "In", "In", "P", "P", "P", "P", "P", "P", "In", "In", "In", "In", "In", "In", "P", "P", "P", "P", "P", "P", "In", "In", "In", "In", "In", "In", "P", "P", "P", "P", "P", "P", "In", "In", "In", "In", "In", "In", "P", "P", "P", "P", "P", "P", "In", "In", "In", "In", "In", "In", "P", "P", "P", "P", "P", "P", "In", "In", "In", "In", "In", "In", "P", "P", "P", "P", "P", "P", "In", "In", "In", "In", "In", "In", "P", "P", "P", "P", "P", "P", "In", "In", "In", "In", "In", "In", "In", "P", "P", "P", "In", "P", "P", "P", "Nb", "N", "N", "N", "Nb", "Nb", "N", "Nb", "Nb", "N", "Nb", "N", "Nb", "N", "N", "N", "N", "Nb", "Nb", "Nb", "N", "N", "N", "N", "N", "Nb", "Nb", "Nb", "Nb", "Nb", "N", "N", "N", "N", "N", "Nb", "Nb", "Nb", "Nb", "Nb", "N", "N", "N", "N", "N", "Nb", "Nb", "Nb", "Nb", "Nb", "N", "N", "N", "N", "N", "Nb", "Nb", "Nb", "Nb", "Nb", "N", "N", "N", "N", "N", "N", "N", "N", "N", "N", "Nb", "Nb", "Nb", "Nb", "Nb", "N", "N", "N", "N", "N", "Nb", "Nb", "Nb", "Nb", "Nb", "N", "N", "N", "N", "N"], "cartesian_positions_angstrom": [[8.19, 10.177, -16.477], [6.623, 5.199, -16.547], [3.272, 7.706, -16.5], [4.896, 0.247, -16.503], [1.414, 2.582, -16.429], [6.414, 11.313, -16.377], [1.473, 8.807, -16.324], [3.072, 1.276, -16.325], [8.075, 3.796, -16.287], [4.729, 6.198, -16.26], [3.283, 4.648, -15.547], [5.138, 9.741, -15.429], [6.737, 2.275, -15.437], [0.128, 1.128, -15.386], [1.736, 12.293, -15.405], [0.129, 7.327, -15.295], [6.82, 8.563, -15.327], [3.526, 11.12, -15.282], [5.117, 3.684, -15.142], [1.917, 6.125, -15.114], [2.139, 9.504, -14.546], [5.444, 7.075, -14.577], [7.098, 12.189, -14.505], [7.116, 5.814, -14.476], [0.471, 10.882, -14.423], [3.779, 8.295, -14.439], [5.429, 0.843, -14.413], [2.038, 3.323, -14.392], [3.764, 2.066, -14.367], [0.473, 4.731, -14.118], [5.904, 10.648, -13.648], [7.675, 9.552, -13.569], [4.186, 11.89, -13.553], [0.855, 1.838, -13.509], [2.485, 0.548, -13.489], [7.481, 3.119, -13.48], [0.888, 8.234, -13.363], [5.843, 4.219, -13.354], [2.385, 6.958, -13.276], [4.822, 6.322, -12.227], [7.748, 0.337, -12.044], [4.414, 2.75, -11.971], [0.574, 5.53, -11.852], [3.68, 10.293, -11.738], [8.061, 10.805, -11.364], [1.955, 2.448, -10.755], [6.209, 1.742, -10.449], [6.689, 6.127, -10.405], [5.816, 10.307, -10.262], [2.447, 6.369, -10.289], [1.898, 10.676, -10.056], [6.477, 3.972, -8.999], [6.255, 8.182, -8.886], [2.3, 4.243, -8.896], [2.065, 8.42, -8.811], [1.97, 0.358, -8.865], [6.019, 12.397, -8.736], [3.963, 12.576, -7.308], [4.377, 4.128, -7.45], [4.164, 8.298, -7.35], [-0.11, 12.568, -7.414], [0.16, 4.168, -7.431], [-0.036, 8.338, -7.353], [4.182, 2.125, -5.87], [4.198, 6.2, -5.919], [4.159, 10.422, -5.909], [-0.003, 2.11, -5.904], [0.0, 6.237, -5.912], [-0.007, 10.459, -5.928], [6.262, 10.436, -4.428], [6.262, 2.087, -4.428], [6.262, 6.262, -4.428], [2.087, 10.436, -4.428], [2.087, 2.087, -4.428], [2.087, 6.262, -4.428], [6.262, 0.0, -2.952], [6.262, 4.174, -2.952], [6.262, 8.349, -2.952], [2.087, 0.0, -2.952], [2.087, 4.174, -2.952], [2.087, 8.349, -2.952], [0.0, 8.349, -1.476], [0.0, 12.524, -1.476], [0.0, 4.174, -1.476], [4.174, 8.349, -1.476], [4.174, 12.524, -1.476], [4.174, 4.174, -1.476], [0.0, 10.436, 0.0], [0.0, 2.087, 0.0], [0.0, 6.262, 0.0], [4.174, 10.436, 0.0], [4.174, 2.087, 0.0], [4.174, 6.262, 0.0], [2.087, 6.262, 1.476], [2.087, 10.436, 1.476], [2.087, 2.087, 1.476], [6.262, 6.262, 1.476], [6.262, 10.436, 1.476], [6.262, 2.087, 1.476], [2.087, 8.349, 2.952], [2.087, 0.0, 2.952], [2.087, 4.174, 2.952], [6.262, 8.349, 2.952], [6.262, 0.0, 2.952], [6.262, 4.174, 2.952], [4.174, 4.174, 4.428], [4.174, 8.349, 4.428], [4.174, 12.524, 4.428], [0.0, 4.174, 4.428], [0.0, 8.349, 4.428], [0.0, 0.0, 4.428], [4.17, 6.256, 5.91], [4.166, 10.445, 5.896], [4.216, 2.084, 5.906], [0.018, 6.262, 5.909], [-0.078, 10.439, 5.883], [0.034, 2.081, 5.93], [6.287, 2.04, 7.413], [6.268, 6.342, 7.366], [6.225, 10.462, 7.43], [2.149, 2.065, 7.396], [2.096, 6.232, 7.412], [2.026, 10.462, 7.291], [2.07, 8.379, 8.746], [6.346, 4.225, 8.772], [2.107, 12.495, 8.828], [6.146, 8.368, 8.934], [2.123, 4.125, 8.937], [6.226, 12.518, 8.989], [8.333, 8.426, 10.224], [4.292, 4.11, 10.266], [4.083, 11.67, 10.331], [0.083, 12.472, 10.377], [4.029, 8.867, 10.396], [8.324, 4.103, 10.395], [5.27, 1.864, 11.56], [0.392, 6.298, 11.567], [0.243, 10.391, 11.865], [7.906, 2.003, 11.904], [2.777, 7.012, 12.27], [3.193, 0.376, 12.482], [4.759, 5.379, 12.475], [6.565, 10.588, 12.669], [1.91, 11.26, 13.953], [3.598, 10.008, 14.026], [6.982, 7.583, 14.07], [5.275, 2.489, 14.067], [0.204, 6.242, 14.07], [5.342, 8.856, 14.099], [1.934, 4.98, 14.104], [6.925, 1.148, 14.121], [3.67, 3.825, 14.115], [0.29, 0.019, 14.164], [3.882, 0.944, 14.726], [7.389, 4.786, 14.84], [5.699, 6.074, 14.91], [4.043, 7.332, 14.998], [0.688, 9.807, 15.0], [2.376, 2.315, 15.019], [5.649, 12.354, 15.082], [7.357, 11.045, 15.076], [2.414, 8.635, 15.15], [0.762, 3.613, 15.185], [7.643, 2.035, 15.791], [2.583, 12.025, 15.858], [0.963, 7.048, 15.872], [4.3, 4.537, 15.884], [5.928, 9.524, 15.918], [4.3, 10.893, 15.933], [6.085, 3.425, 15.934], [1.042, 0.85, 15.978], [7.708, 8.376, 15.987], [2.687, 5.895, 15.997], [6.352, 6.843, 16.868], [4.789, 1.92, 16.87], [2.993, 9.347, 16.931], [8.016, 11.92, 16.937], [1.365, 4.318, 16.932], [7.901, 5.479, 17.006], [4.589, 7.942, 17.069], [1.187, 10.477, 17.075], [2.96, 2.896, 17.108], [6.162, 0.407, 17.156], [4.954, 11.578, 17.936], [6.684, 4.064, 17.904], [8.316, 9.085, 17.94], [1.69, 1.551, 17.938], [3.338, 6.565, 17.934], [5.454, 2.723, 18.794], [7.078, 7.667, 18.776], [0.426, 0.196, 18.782], [2.068, 5.169, 18.761], [3.723, 10.164, 18.779], [1.92, 11.276, 18.968], [3.628, 3.764, 18.968], [5.296, 8.785, 18.954], [6.933, 1.244, 18.987], [0.257, 6.252, 18.941], [5.603, 12.247, 19.881], [7.28, 4.727, 19.828], [0.588, 9.738, 19.832], [2.286, 2.235, 19.855], [3.953, 7.244, 19.833], [4.056, 1.111, 19.91], [5.731, 6.123, 19.883], [7.395, 11.133, 19.963], [0.718, 3.614, 19.915], [2.379, 8.629, 19.915], [4.251, 10.753, 20.807], [5.948, 3.276, 20.851], [7.605, 8.255, 20.791], [0.933, 0.759, 20.818], [2.59, 5.771, 20.781], [2.688, 12.152, 20.87], [4.381, 4.644, 20.846], [6.035, 9.632, 20.879], [7.704, 2.136, 20.859], [1.058, 7.166, 20.91], [6.382, 0.6, 21.771], [8.054, 5.614, 21.74], [1.37, 10.624, 21.764], [3.053, 3.137, 21.764], [4.692, 8.101, 21.764], [2.93, 9.236, 21.927], [4.576, 1.699, 21.927], [6.251, 6.726, 21.921], [7.923, 11.709, 21.983], [1.208, 4.181, 21.956], [6.7, 10.313, 22.828], [8.32, 2.791, 22.781], [1.604, 7.804, 22.79], [3.33, 0.297, 22.77], [4.964, 5.36, 22.764]]}, "structure_relaxed_in_r2scan": {"lattice_angstrom": [[8.349, 0.0, 0.0], [0.0, 12.523, 0.0], [-1.06, 3.499, 40.335]], "species": ["Nb", "Nb", "Nb", "Nb", "Nb", "N", "N", "N", "N", "N", "Nb", "Nb", "Nb", "N", "Nb", "Nb", "N", "N", "N", "N", "Nb", "Nb", "Nb", "N", "N", "N", "N", "N", "Nb", "Nb", "N", "Nb", "Nb", "Nb", "N", "N", "N", "Nb", "Nb", "P", "P", "P", "P", "P", "P", "In", "In", "In", "In", "In", "In", "P", "P", "P", "P", "P", "P", "In", "In", "In", "In", "In", "In", "P", "P", "P", "P", "P", "P", "In", "In", "In", "In", "In", "In", "P", "P", "P", "P", "P", "P", "In", "In", "In", "In", "In", "In", "P", "P", "P", "P", "P", "P", "In", "In", "In", "In", "In", "In", "P", "P", "P", "P", "P", "P", "In", "In", "In", "In", "In", "In", "P", "P", "P", "P", "P", "P", "In", "In", "In", "In", "In", "In", "P", "P", "P", "P", "P", "P", "In", "In", "In", "In", "In", "In", "In", "P", "P", "P", "In", "P", "P", "P", "Nb", "N", "N", "N", "Nb", "Nb", "N", "Nb", "Nb", "N", "Nb", "N", "Nb", "N", "N", "N", "N", "Nb", "Nb", "Nb", "N", "N", "N", "N", "N", "Nb", "Nb", "Nb", "Nb", "Nb", "N", "N", "N", "N", "N", "Nb", "Nb", "Nb", "Nb", "Nb", "N", "N", "N", "N", "N", "Nb", "Nb", "Nb", "Nb", "Nb", "N", "N", "N", "N", "N", "Nb", "Nb", "Nb", "Nb", "Nb", "N", "N", "N", "N", "N", "N", "N", "N", "N", "N", "Nb", "Nb", "Nb", "Nb", "Nb", "N", "N", "N", "N", "N", "Nb", "Nb", "Nb", "Nb", "Nb", "N", "N", "N", "N", "N"], "cartesian_positions_angstrom": [[8.164, 10.26, -16.7], [6.556, 5.205, -16.655], [3.164, 7.743, -16.546], [4.849, 0.28, -16.537], [1.208, 2.577, -16.457], [6.346, 11.28, -16.374], [1.291, 8.773, -16.314], [2.978, 1.277, -16.354], [7.973, 3.831, -16.356], [4.623, 6.184, -16.303], [3.133, 4.638, -15.595], [5.076, 9.75, -15.373], [6.692, 2.267, -15.473], [0.02, 1.082, -15.53], [1.68, 12.347, -15.331], [0.038, 7.337, -15.194], [6.72, 8.564, -15.363], [3.473, 11.148, -15.282], [4.947, 3.682, -15.12], [1.868, 6.166, -15.15], [2.128, 9.51, -14.547], [5.355, 7.059, -14.616], [7.046, 12.269, -14.499], [7.02, 5.764, -14.501], [0.352, 10.823, -14.582], [3.738, 8.285, -14.456], [5.37, 0.891, -14.434], [1.922, 3.36, -14.448], [3.645, 2.014, -14.475], [0.428, 4.836, -14.014], [5.822, 10.674, -13.696], [7.616, 9.532, -13.602], [4.103, 11.978, -13.537], [0.821, 1.82, -13.561], [2.398, 0.555, -13.373], [7.411, 3.169, -13.539], [0.872, 8.311, -13.316], [5.776, 4.219, -13.407], [2.318, 6.964, -13.285], [4.809, 6.376, -12.198], [7.614, 0.336, -12.088], [4.356, 2.771, -11.985], [0.531, 5.6, -11.777], [3.645, 10.334, -11.746], [8.022, 10.822, -11.431], [1.91, 2.384, -10.812], [6.146, 1.789, -10.457], [6.651, 6.165, -10.375], [5.785, 10.312, -10.282], [2.456, 6.37, -10.257], [1.849, 10.676, -10.079], [6.458, 3.988, -9.002], [6.262, 8.224, -8.867], [2.288, 4.201, -8.929], [2.069, 8.438, -8.812], [1.96, 0.359, -8.892], [6.012, 12.412, -8.772], [3.955, 12.573, -7.326], [4.356, 4.124, -7.452], [4.169, 8.307, -7.339], [-0.113, 12.572, -7.43], [0.154, 4.167, -7.448], [-0.022, 8.343, -7.339], [4.181, 2.119, -5.878], [4.192, 6.2, -5.919], [4.158, 10.433, -5.909], [-0.005, 2.111, -5.913], [0.002, 6.231, -5.918], [-0.005, 10.474, -5.929], [6.262, 10.436, -4.428], [6.262, 2.087, -4.428], [6.262, 6.262, -4.428], [2.087, 10.436, -4.428], [2.087, 2.087, -4.428], [2.087, 6.262, -4.428], [6.262, 0.0, -2.952], [6.262, 4.174, -2.952], [6.262, 8.349, -2.952], [2.087, 0.0, -2.952], [2.087, 4.174, -2.952], [2.087, 8.349, -2.952], [0.0, 8.349, -1.476], [0.0, 12.524, -1.476], [0.0, 4.174, -1.476], [4.174, 8.349, -1.476], [4.174, 12.524, -1.476], [4.174, 4.174, -1.476], [0.0, 10.436, 0.0], [0.0, 2.087, 0.0], [0.0, 6.262, 0.0], [4.174, 10.436, 0.0], [4.174, 2.087, 0.0], [4.174, 6.262, 0.0], [2.087, 6.262, 1.476], [2.087, 10.436, 1.476], [2.087, 2.087, 1.476], [6.262, 6.262, 1.476], [6.262, 10.436, 1.476], [6.262, 2.087, 1.476], [2.087, 8.349, 2.952], [2.087, 0.0, 2.952], [2.087, 4.174, 2.952], [6.262, 8.349, 2.952], [6.262, 0.0, 2.952], [6.262, 4.174, 2.952], [4.174, 4.174, 4.428], [4.174, 8.349, 4.428], [4.174, 12.524, 4.428], [0.0, 4.174, 4.428], [0.0, 8.349, 4.428], [0.0, 0.0, 4.428], [4.172, 6.251, 5.921], [4.17, 10.441, 5.905], [4.212, 2.083, 5.907], [0.018, 6.261, 5.903], [-0.072, 10.436, 5.874], [0.024, 2.08, 5.919], [6.286, 2.041, 7.413], [6.281, 6.325, 7.378], [6.244, 10.426, 7.433], [2.135, 2.06, 7.384], [2.085, 6.239, 7.424], [2.019, 10.433, 7.299], [2.095, 8.374, 8.781], [6.353, 4.206, 8.803], [2.092, 12.49, 8.823], [6.196, 8.342, 8.95], [2.078, 4.111, 8.934], [6.232, 12.508, 8.973], [8.372, 8.368, 10.272], [4.254, 4.071, 10.234], [4.095, 11.589, 10.21], [0.069, 12.446, 10.373], [4.091, 8.784, 10.446], [8.312, 4.04, 10.46], [5.268, 1.886, 11.635], [0.489, 6.24, 11.63], [0.251, 10.381, 11.884], [7.911, 1.917, 11.992], [2.795, 7.093, 12.392], [3.347, 0.098, 12.491], [4.742, 5.27, 12.52], [6.569, 10.548, 12.745], [2.005, 11.121, 13.903], [3.544, 9.705, 14.168], [6.956, 7.308, 14.108], [5.275, 2.192, 14.077], [0.193, 6.049, 14.12], [5.421, 8.698, 14.127], [1.883, 4.654, 14.188], [6.902, 0.842, 14.168], [3.765, 3.662, 14.095], [0.336, -0.227, 14.251], [3.799, 0.63, 14.772], [7.399, 4.605, 15.022], [5.542, 5.727, 14.852], [4.096, 7.14, 15.222], [0.708, 9.581, 15.071], [2.425, 2.088, 15.159], [5.624, 12.133, 15.246], [7.322, 10.737, 15.17], [2.331, 8.366, 15.252], [0.763, 3.34, 15.299], [7.649, 1.78, 15.784], [2.562, 11.701, 15.951], [0.958, 6.787, 15.939], [4.309, 4.284, 16.093], [5.899, 9.267, 16.139], [4.34, 10.601, 16.016], [5.995, 3.163, 15.856], [1.076, 0.579, 15.983], [7.661, 8.174, 15.956], [2.78, 5.586, 15.98], [6.42, 6.632, 16.951], [4.838, 1.674, 16.985], [3.061, 9.078, 17.038], [8.01, 11.702, 17.007], [1.405, 4.106, 17.001], [7.926, 5.265, 17.211], [4.65, 7.654, 17.263], [1.248, 10.252, 17.162], [3.001, 2.644, 17.238], [6.139, 0.136, 17.316], [4.929, 11.346, 18.091], [6.716, 3.839, 17.944], [8.347, 8.84, 17.96], [1.687, 1.296, 17.989], [3.344, 6.301, 18.006], [5.533, 2.558, 18.904], [7.131, 7.501, 18.899], [0.456, -0.043, 18.871], [2.09, 4.939, 18.88], [3.728, 9.95, 18.906], [1.938, 11.056, 19.092], [3.672, 3.538, 19.092], [5.294, 8.558, 19.094], [6.948, 1.0, 19.081], [0.303, 6.051, 19.084], [5.606, 12.023, 20.133], [7.283, 4.504, 19.922], [0.559, 9.49, 19.871], [2.284, 1.981, 19.915], [3.925, 6.974, 19.951], [4.036, 0.887, 20.041], [5.732, 5.894, 20.005], [7.421, 10.897, 20.036], [0.743, 3.402, 20.047], [2.376, 8.401, 20.057], [4.223, 10.523, 20.96], [5.957, 3.034, 21.005], [7.627, 8.016, 20.967], [0.937, 0.499, 20.915], [2.572, 5.509, 20.915], [2.699, 11.953, 21.083], [4.4, 4.382, 20.955], [6.042, 9.37, 20.958], [7.7, 1.891, 20.881], [1.049, 6.928, 21.032], [6.364, 0.342, 21.909], [8.056, 5.345, 21.874], [1.346, 10.374, 21.888], [3.05, 2.892, 21.898], [4.642, 7.856, 21.867], [2.906, 9.016, 22.081], [4.552, 1.446, 22.068], [6.252, 6.502, 22.041], [7.876, 11.388, 22.085], [1.226, 3.923, 22.118], [6.69, 10.085, 22.987], [8.368, 2.554, 22.909], [1.581, 7.564, 22.92], [3.317, 0.093, 22.979], [4.965, 5.139, 22.896]]}}, {"contact_face": "(001)", "contact_strains_percent": [-4.1, -4.1], "area_angstrom2": 87.1, "formula": "In40N70Nb57P45", "electron_barrier_eV": 0.35, "hole_barrier_eV": 0.98, "interface_energy_J_per_m2": 1.43, "rough_electron_barriers_at_the_semiconductors_upper_and_lower_faces_from_the_field_in_its_middle_eV": [0.57, 0.14], "k_mesh": [4, 4, 1], "largest_force_eV_per_angstrom": 0.111, "relaxation_settled": true, "thickest_mixed_layer_angstrom": 0.0, "contact_atoms": 127, "contact_atoms_over_3.6_angstrom_from_the_semiconductors": 98, "structure_from_the_learned_potential": {"lattice_angstrom": [[4.174, 8.349, 0.0], [-8.349, 4.174, 0.0], [-1.831, -2.177, 42.127]], "species": ["N", "N", "N", "N", "N", "N", "N", "N", "Nb", "Nb", "Nb", "Nb", "Nb", "Nb", "Nb", "Nb", "N", "N", "Nb", "Nb", "Nb", "Nb", "N", "Nb", "N", "Nb", "Nb", "N", "N", "N", "N", "Nb", "N", "N", "N", "N", "Nb", "P", "P", "P", "P", "P", "In", "In", "In", "In", "In", "P", "P", "P", "P", "P", "In", "In", "In", "In", "In", "P", "P", "P", "P", "P", "In", "In", "In", "In", "In", "P", "P", "P", "P", "P", "In", "In", "In", "In", "In", "P", "P", "P", "P", "P", "In", "In", "In", "In", "In", "P", "P", "P", "P", "P", "In", "In", "In", "In", "In", "P", "P", "P", "P", "P", "In", "In", "In", "In", "In", "P", "P", "P", "P", "P", "In", "In", "In", "In", "In", "P", "P", "P", "P", "P", "Nb", "Nb", "Nb", "N", "N", "N", "N", "N", "N", "N", "Nb", "N", "N", "N", "Nb", "Nb", "Nb", "Nb", "N", "N", "Nb", "Nb", "Nb", "Nb", "N", "Nb", "Nb", "Nb", "Nb", "N", "N", "N", "N", "N", "N", "N", "Nb", "Nb", "Nb", "Nb", "Nb", "Nb", "Nb", "Nb", "N", "N", "N", "N", "N", "N", "N", "N", "N", "N", "Nb", "Nb", "Nb", "Nb", "Nb", "Nb", "Nb", "Nb", "N", "N", "N", "N", "N", "N", "N", "N", "N", "N", "Nb", "Nb", "Nb", "Nb", "Nb", "Nb", "Nb", "Nb", "N", "N", "N", "N", "N", "N", "N", "N", "N", "N"], "cartesian_positions_angstrom": [[0.065, 6.307, -16.64], [-6.215, 4.294, -16.651], [1.974, 8.438, -16.601], [-6.244, 8.335, -16.568], [-4.183, 2.163, -16.594], [-4.158, 6.369, -16.563], [-1.949, 8.389, -16.551], [0.083, 2.126, -16.572], [-4.082, 4.32, -16.671], [-8.33, 4.244, -16.671], [2.107, 6.347, -16.613], [-0.024, 4.185, -16.642], [-1.974, 6.292, -16.647], [-2.102, 2.209, -16.622], [-2.096, 10.469, -16.531], [-4.143, 8.437, -16.502], [-4.162, 10.516, -16.612], [-2.045, 4.256, -16.642], [-6.278, 4.318, -14.635], [2.015, 8.377, -14.606], [-6.193, 8.355, -14.565], [-1.991, 8.464, -14.531], [-4.14, 4.247, -14.556], [-0.035, 2.163, -14.432], [-0.06, 0.073, -14.497], [-4.114, 6.251, -14.381], [-4.098, 2.237, -14.398], [0.058, 4.237, -14.463], [-2.068, 2.148, -14.416], [-2.009, 6.352, -14.426], [2.021, 6.272, -14.353], [-4.152, 10.519, -14.356], [-2.051, 10.591, -14.278], [-6.23, 6.339, -14.185], [-4.075, 8.398, -14.157], [0.022, 8.427, -14.075], [-0.066, 6.235, -13.906], [-4.126, 3.038, -11.788], [-4.155, 5.336, -11.773], [-0.052, 1.229, -11.763], [-4.199, 11.424, -11.774], [0.009, 5.985, -11.593], [-2.072, 10.693, -10.391], [-2.094, 2.119, -10.365], [-6.27, 6.041, -10.364], [2.161, 6.396, -10.313], [-2.174, 6.114, -10.3], [-2.132, 8.406, -9.083], [-6.186, 8.302, -9.041], [1.997, 8.419, -8.795], [-2.018, 4.116, -8.747], [-6.263, 4.176, -8.637], [-0.123, 8.35, -7.424], [-4.119, 4.155, -7.287], [-4.156, 8.349, -7.476], [-0.075, 0.017, -7.311], [0.128, 4.174, -7.416], [-4.186, 2.042, -5.881], [-4.156, 6.302, -5.914], [-4.188, 10.4, -5.921], [0.011, 2.12, -5.887], [0.001, 6.264, -5.934], [2.087, 6.262, -4.428], [-2.087, 2.087, -4.428], [-2.087, 6.262, -4.428], [-2.087, 10.436, -4.428], [-6.262, 6.262, -4.428], [2.087, 8.349, -2.952], [-2.087, 4.174, -2.952], [-2.087, 8.349, -2.952], [-6.262, 4.174, -2.952], [2.087, 4.174, -2.952], [-4.174, 8.349, -1.476], [0.0, 0.0, -1.476], [0.0, 4.174, -1.476], [0.0, 8.349, -1.476], [-4.174, 4.174, -1.476], [-4.174, 10.436, 0.0], [0.0, 2.087, 0.0], [0.0, 6.262, 0.0], [-4.174, 2.087, 0.0], [-4.174, 6.262, 0.0], [-2.087, 6.262, 1.476], [-2.087, 10.436, 1.476], [-6.262, 6.262, 1.476], [2.087, 6.262, 1.476], [-2.087, 2.087, 1.476], [-2.087, 8.349, 2.952], [-6.262, 4.174, 2.952], [2.087, 4.174, 2.952], [2.087, 8.349, 2.952], [-2.087, 4.174, 2.952], [0.0, 4.174, 4.428], [0.0, 8.349, 4.428], [-4.174, 4.174, 4.428], [-4.174, 8.349, 4.428], [0.0, 0.0, 4.428], [0.007, 6.25, 5.917], [-4.133, 2.082, 5.906], [-4.165, 6.255, 5.877], [-4.214, 10.441, 5.899], [-0.014, 2.101, 5.902], [-6.25, 6.335, 7.344], [2.071, 6.32, 7.443], [-2.063, 2.071, 7.444], [-2.1, 6.165, 7.379], [-2.091, 10.421, 7.315], [-6.318, 4.211, 8.704], [-2.082, 8.289, 8.732], [-6.201, 8.384, 8.877], [-2.141, 4.13, 8.964], [2.078, 8.382, 8.996], [0.04, 4.182, 10.333], [-4.369, 4.062, 10.319], [-4.062, 8.403, 10.333], [-0.137, 8.456, 10.369], [-4.078, 12.438, 10.372], [0.429, 6.311, 11.675], [-4.19, 6.236, 11.682], [0.147, 2.08, 11.753], [-1.024, 10.442, 11.802], [-3.278, 10.399, 11.802], [-3.981, 6.348, 13.996], [0.353, 6.168, 14.012], [0.352, 2.126, 14.091], [-1.818, 6.247, 14.288], [-8.064, 4.196, 14.32], [2.339, 6.298, 14.575], [-3.842, 8.291, 14.598], [0.218, 4.203, 14.601], [0.351, 8.194, 14.603], [-3.946, 4.328, 14.605], [-3.94, 10.386, 14.566], [-5.987, 6.214, 14.655], [-1.7, 2.162, 14.634], [-1.8, 10.343, 14.665], [-5.999, 4.066, 14.742], [-1.71, 8.318, 14.758], [2.402, 8.432, 14.761], [-1.894, 4.232, 14.766], [-3.872, 2.089, 16.758], [-5.998, 8.334, 16.767], [2.422, 6.19, 16.765], [-3.95, 8.272, 16.793], [-6.089, 6.308, 16.785], [-1.765, 10.421, 16.806], [-3.857, 10.476, 16.669], [-3.9, 4.172, 16.806], [0.315, 4.269, 16.814], [-1.809, 2.105, 16.813], [0.277, 8.356, 16.803], [-1.804, 4.315, 16.744], [-6.088, 4.184, 16.738], [2.47, 8.338, 16.742], [-1.828, 8.217, 16.755], [0.245, 2.124, 16.812], [0.304, 6.3, 16.836], [-3.961, 6.228, 16.878], [-3.937, 10.457, 18.846], [-1.85, 4.223, 18.898], [0.321, 2.035, 19.03], [-1.766, 8.293, 18.92], [0.231, 6.21, 19.011], [-6.038, 4.121, 18.897], [-3.856, 6.318, 19.033], [2.43, 8.396, 18.909], [-1.81, 6.259, 18.983], [-8.065, 4.161, 18.948], [2.328, 6.244, 18.983], [-3.938, 4.164, 19.001], [-5.946, 6.282, 19.004], [0.325, 8.374, 18.985], [-3.935, 8.381, 18.997], [-1.85, 2.126, 18.991], [0.326, 4.128, 18.985], [-1.778, 10.391, 19.004], [0.228, 8.387, 21.134], [-6.027, 6.307, 21.152], [-3.849, 4.1, 21.188], [2.414, 6.193, 21.148], [-3.956, 8.29, 21.174], [-1.849, 2.028, 21.135], [0.334, 4.201, 21.122], [-1.757, 10.47, 21.186], [-5.981, 8.337, 21.167], [-3.889, 2.07, 21.145], [-1.858, 8.308, 21.124], [0.243, 2.035, 21.222], [-1.762, 4.189, 21.098], [-3.853, 10.452, 21.096], [0.253, 6.289, 21.203], [-6.006, 4.208, 21.117], [-3.866, 6.203, 21.226], [2.383, 8.288, 21.133], [-3.928, 10.474, 23.272], [-1.86, 4.205, 23.294], [0.331, 2.01, 23.391], [-1.741, 8.276, 23.301], [0.232, 6.202, 23.382], [-6.022, 4.102, 23.313], [-3.833, 6.289, 23.386], [2.421, 8.38, 23.366], [-1.802, 6.244, 23.333], [-8.06, 4.158, 23.325], [2.336, 6.208, 23.291], [-3.932, 4.11, 23.322], [-5.933, 6.25, 23.385], [0.334, 8.368, 23.302], [-3.893, 8.373, 23.366], [-1.833, 2.114, 23.291], [0.295, 4.109, 23.323], [-1.752, 10.367, 23.302]]}, "structure_relaxed_in_r2scan": {"lattice_angstrom": [[4.174, 8.349, 0.0], [-8.349, 4.174, 0.0], [-1.827, -2.195, 42.141]], "species": ["N", "N", "N", "N", "N", "N", "N", "N", "Nb", "Nb", "Nb", "Nb", "Nb", "Nb", "Nb", "Nb", "N", "N", "Nb", "Nb", "Nb", "Nb", "N", "Nb", "N", "Nb", "Nb", "N", "N", "N", "N", "Nb", "N", "N", "N", "N", "Nb", "P", "P", "P", "P", "P", "In", "In", "In", "In", "In", "P", "P", "P", "P", "P", "In", "In", "In", "In", "In", "P", "P", "P", "P", "P", "In", "In", "In", "In", "In", "P", "P", "P", "P", "P", "In", "In", "In", "In", "In", "P", "P", "P", "P", "P", "In", "In", "In", "In", "In", "P", "P", "P", "P", "P", "In", "In", "In", "In", "In", "P", "P", "P", "P", "P", "In", "In", "In", "In", "In", "P", "P", "P", "P", "P", "In", "In", "In", "In", "In", "P", "P", "P", "P", "P", "Nb", "Nb", "Nb", "N", "N", "N", "N", "N", "N", "N", "Nb", "N", "N", "N", "Nb", "Nb", "Nb", "Nb", "N", "N", "Nb", "Nb", "Nb", "Nb", "N", "Nb", "Nb", "Nb", "Nb", "N", "N", "N", "N", "N", "N", "N", "Nb", "Nb", "Nb", "Nb", "Nb", "Nb", "Nb", "Nb", "N", "N", "N", "N", "N", "N", "N", "N", "N", "N", "Nb", "Nb", "Nb", "Nb", "Nb", "Nb", "Nb", "Nb", "N", "N", "N", "N", "N", "N", "N", "N", "N", "N", "Nb", "Nb", "Nb", "Nb", "Nb", "Nb", "Nb", "Nb", "N", "N", "N", "N", "N", "N", "N", "N", "N", "N"], "cartesian_positions_angstrom": [[0.069, 6.315, -16.638], [-6.195, 4.327, -16.631], [2.018, 8.457, -16.644], [-6.276, 8.331, -16.625], [-4.205, 2.142, -16.643], [-4.132, 6.352, -16.581], [-2.006, 8.368, -16.549], [0.043, 2.094, -16.57], [-4.071, 4.294, -16.69], [-8.294, 4.181, -16.703], [2.09, 6.347, -16.653], [-0.035, 4.165, -16.684], [-1.956, 6.269, -16.713], [-2.138, 2.224, -16.578], [-2.085, 10.484, -16.494], [-4.187, 8.41, -16.404], [-4.181, 10.474, -16.545], [-2.054, 4.238, -16.652], [-6.274, 4.306, -14.597], [1.983, 8.339, -14.619], [-6.179, 8.298, -14.567], [-1.963, 8.435, -14.522], [-4.18, 4.214, -14.606], [-0.051, 2.147, -14.426], [-0.092, 0.021, -14.544], [-4.135, 6.288, -14.405], [-4.112, 2.192, -14.429], [0.058, 4.203, -14.557], [-2.061, 2.122, -14.408], [-1.99, 6.314, -14.499], [2.016, 6.222, -14.397], [-4.107, 10.433, -14.314], [-2.074, 10.587, -14.192], [-6.238, 6.306, -14.195], [-4.044, 8.378, -14.038], [0.025, 8.387, -14.068], [-0.073, 6.225, -13.913], [-4.12, 3.027, -11.789], [-4.148, 5.323, -11.785], [-0.034, 1.206, -11.756], [-4.196, 11.422, -11.744], [-0.004, 5.911, -11.597], [-2.05, 10.702, -10.365], [-2.087, 2.129, -10.368], [-6.243, 6.032, -10.354], [2.139, 6.406, -10.31], [-2.175, 6.112, -10.293], [-2.136, 8.407, -9.084], [-6.187, 8.306, -9.052], [1.976, 8.432, -8.8], [-2.005, 4.113, -8.743], [-6.262, 4.185, -8.624], [-0.133, 8.347, -7.42], [-4.108, 4.155, -7.286], [-4.161, 8.349, -7.478], [-0.088, 0.016, -7.321], [0.137, 4.175, -7.413], [-4.188, 2.044, -5.884], [-4.155, 6.303, -5.917], [-4.191, 10.402, -5.926], [0.009, 2.118, -5.892], [0.001, 6.264, -5.933], [2.087, 6.262, -4.428], [-2.087, 2.087, -4.428], [-2.087, 6.262, -4.428], [-2.087, 10.436, -4.428], [-6.262, 6.262, -4.428], [2.087, 8.349, -2.952], [-2.087, 4.174, -2.952], [-2.087, 8.349, -2.952], [-6.262, 4.174, -2.952], [2.087, 4.174, -2.952], [-4.174, 8.349, -1.476], [0.0, 0.0, -1.476], [0.0, 4.174, -1.476], [0.0, 8.349, -1.476], [-4.174, 4.174, -1.476], [-4.174, 10.436, 0.0], [0.0, 2.087, 0.0], [0.0, 6.262, 0.0], [-4.174, 2.087, 0.0], [-4.174, 6.262, 0.0], [-2.087, 6.262, 1.476], [-2.087, 10.436, 1.476], [-6.262, 6.262, 1.476], [2.087, 6.262, 1.476], [-2.087, 2.087, 1.476], [-2.087, 8.349, 2.952], [-6.262, 4.174, 2.952], [2.087, 4.174, 2.952], [2.087, 8.349, 2.952], [-2.087, 4.174, 2.952], [0.0, 4.174, 4.428], [0.0, 8.349, 4.428], [-4.174, 4.174, 4.428], [-4.174, 8.349, 4.428], [0.0, 0.0, 4.428], [0.0, 6.253, 5.917], [-4.136, 2.085, 5.908], [-4.166, 6.256, 5.882], [-4.208, 10.443, 5.903], [-0.01, 2.102, 5.896], [-6.253, 6.342, 7.339], [2.069, 6.326, 7.436], [-2.057, 2.074, 7.435], [-2.101, 6.171, 7.386], [-2.086, 10.429, 7.328], [-6.32, 4.223, 8.714], [-2.089, 8.301, 8.748], [-6.204, 8.39, 8.869], [-2.133, 4.133, 8.958], [2.065, 8.388, 8.989], [0.044, 4.189, 10.34], [-4.361, 4.066, 10.315], [-4.079, 8.433, 10.336], [-0.145, 8.479, 10.381], [-4.091, 12.44, 10.37], [0.484, 6.316, 11.671], [-4.123, 6.255, 11.676], [0.156, 2.075, 11.754], [-1.012, 10.474, 11.84], [-3.262, 10.424, 11.819], [-3.933, 6.321, 13.997], [0.411, 6.114, 14.012], [0.362, 2.061, 14.094], [-1.787, 6.168, 14.241], [-8.043, 4.172, 14.337], [2.363, 6.219, 14.597], [-3.817, 8.212, 14.638], [0.229, 4.147, 14.613], [0.361, 8.102, 14.618], [-3.917, 4.311, 14.625], [-3.911, 10.374, 14.613], [-5.978, 6.167, 14.661], [-1.699, 2.111, 14.653], [-1.7, 10.262, 14.63], [-6.002, 3.985, 14.721], [-1.672, 8.297, 14.758], [2.429, 8.351, 14.758], [-1.882, 4.17, 14.782], [-3.846, 2.024, 16.787], [-5.976, 8.276, 16.758], [2.442, 6.115, 16.825], [-3.958, 8.188, 16.826], [-6.056, 6.26, 16.707], [-1.686, 10.398, 16.784], [-3.814, 10.393, 16.671], [-3.873, 4.095, 16.815], [0.365, 4.208, 16.834], [-1.83, 2.016, 16.801], [0.286, 8.294, 16.794], [-1.767, 4.211, 16.785], [-6.069, 4.144, 16.758], [2.49, 8.254, 16.768], [-1.833, 8.229, 16.803], [0.257, 2.062, 16.842], [0.298, 6.244, 16.84], [-3.932, 6.15, 16.891], [-3.946, 10.434, 18.864], [-1.859, 4.19, 18.9], [0.355, 1.971, 19.07], [-1.736, 8.232, 18.983], [0.224, 6.156, 19.026], [-6.032, 4.056, 18.906], [-3.85, 6.266, 19.047], [2.447, 8.353, 18.871], [-1.813, 6.211, 18.992], [-8.051, 4.118, 18.974], [2.31, 6.194, 19.006], [-3.933, 4.103, 19.018], [-5.928, 6.226, 18.968], [0.347, 8.321, 18.995], [-3.926, 8.343, 18.962], [-1.809, 2.082, 19.002], [0.321, 4.066, 18.975], [-1.785, 10.333, 18.994], [0.228, 8.364, 21.162], [-6.03, 6.281, 21.144], [-3.83, 4.061, 21.236], [2.429, 6.164, 21.156], [-3.95, 8.253, 21.102], [-1.875, 1.977, 21.202], [0.352, 4.181, 21.113], [-1.756, 10.448, 21.218], [-5.973, 8.306, 21.143], [-3.899, 2.035, 21.159], [-1.859, 8.27, 21.113], [0.229, 1.997, 21.198], [-1.752, 4.133, 21.096], [-3.847, 10.402, 21.151], [0.26, 6.268, 21.217], [-5.984, 4.186, 21.102], [-3.856, 6.173, 21.23], [2.39, 8.259, 21.107], [-3.941, 10.437, 23.373], [-1.851, 4.198, 23.314], [0.368, 1.967, 23.304], [-1.741, 8.239, 23.242], [0.208, 6.151, 23.371], [-6.052, 4.068, 23.282], [-3.844, 6.277, 23.349], [2.419, 8.348, 23.329], [-1.817, 6.221, 23.345], [-8.07, 4.119, 23.328], [2.322, 6.159, 23.294], [-3.945, 4.075, 23.326], [-5.926, 6.216, 23.409], [0.348, 8.31, 23.344], [-3.893, 8.347, 23.355], [-1.82, 2.101, 23.313], [0.316, 4.073, 23.309], [-1.758, 10.324, 23.323]]}}, {"contact_face": "(001)", "contact_strains_percent": [-4.1, -4.1], "area_angstrom2": 87.1, "formula": "In40N70Nb57P45", "electron_barrier_eV": 0.36, "hole_barrier_eV": 0.98, "interface_energy_J_per_m2": 1.41, "rough_electron_barriers_at_the_semiconductors_upper_and_lower_faces_from_the_field_in_its_middle_eV": [0.08, 0.64], "k_mesh": [4, 4, 1], "largest_force_eV_per_angstrom": 0.119, "relaxation_settled": true, "thickest_mixed_layer_angstrom": 0.0, "contact_atoms": 127, "contact_atoms_over_3.6_angstrom_from_the_semiconductors": 95, "structure_from_the_learned_potential": {"lattice_angstrom": [[-8.349, -4.174, 0.0], [4.174, -8.349, 0.0], [-0.751, 0.364, 41.656]], "species": ["N", "N", "N", "N", "N", "N", "Nb", "N", "N", "Nb", "Nb", "Nb", "Nb", "Nb", "Nb", "Nb", "N", "N", "Nb", "Nb", "N", "N", "Nb", "Nb", "N", "Nb", "N", "Nb", "Nb", "N", "Nb", "N", "N", "N", "N", "N", "P", "P", "P", "P", "P", "In", "In", "In", "In", "In", "P", "P", "P", "P", "P", "In", "In", "In", "In", "In", "P", "P", "P", "P", "P", "In", "In", "In", "In", "In", "P", "P", "P", "P", "P", "In", "In", "In", "In", "In", "P", "P", "P", "P", "P", "In", "In", "In", "In", "In", "P", "P", "P", "P", "P", "In", "In", "In", "In", "In", "P", "P", "P", "P", "P", "In", "In", "In", "In", "In", "P", "P", "P", "P", "P", "In", "In", "In", "In", "In", "P", "P", "P", "P", "P", "Nb", "N", "N", "N", "N", "N", "N", "Nb", "N", "N", "N", "Nb", "Nb", "Nb", "Nb", "N", "Nb", "Nb", "Nb", "N", "Nb", "Nb", "Nb", "Nb", "N", "Nb", "Nb", "N", "Nb", "Nb", "N", "N", "N", "N", "N", "N", "N", "Nb", "Nb", "N", "N", "Nb", "Nb", "Nb", "Nb", "N", "N", "N", "N", "N", "N", "Nb", "Nb", "N", "N", "Nb", "Nb", "N", "N", "Nb", "Nb", "Nb", "Nb", "N", "N", "N", "N", "N", "N", "Nb", "Nb", "N", "N", "Nb", "Nb", "N", "N", "Nb", "Nb", "Nb", "Nb", "N", "N", "N", "N", "N", "N", "Nb", "Nb", "N", "N"], "cartesian_positions_angstrom": [[-6.238, -7.441, -16.472], [-6.671, -4.584, -16.454], [-3.25, -7.12, -16.398], [-1.175, -0.863, -16.374], [0.017, -9.515, -16.384], [-0.425, -6.703, -16.374], [-4.52, -8.792, -16.559], [-0.734, -3.696, -16.367], [-2.83, -9.971, -16.376], [-4.909, -5.752, -16.524], [-5.325, -2.863, -16.48], [1.296, -7.868, -16.468], [0.915, -5.017, -16.468], [-4.207, -11.635, -16.47], [-2.474, -2.533, -16.449], [-2.067, -5.405, -16.455], [2.551, -6.233, -16.479], [-3.699, -4.143, -16.462], [-6.254, -7.541, -14.476], [-6.56, -4.614, -14.478], [0.537, -2.06, -14.38], [-4.564, -8.69, -14.424], [-1.142, -0.769, -14.294], [-0.85, -3.678, -14.275], [-4.956, -5.838, -14.322], [-3.262, -6.97, -14.263], [1.329, -7.979, -14.278], [-0.237, -6.687, -14.222], [0.004, -9.7, -14.217], [-2.501, -2.464, -14.244], [-3.042, -9.951, -14.211], [0.855, -4.989, -14.228], [-5.473, -2.886, -14.249], [-4.084, -11.678, -14.231], [-1.971, -5.401, -14.194], [-1.672, -8.327, -14.014], [-0.336, -2.16, -11.994], [-4.072, -7.343, -11.714], [-4.005, -9.58, -11.672], [0.008, -7.123, -11.61], [0.029, -9.375, -11.61], [-6.402, -6.409, -10.624], [2.154, -6.266, -10.382], [-2.12, -1.951, -10.262], [-2.096, -6.494, -10.226], [-2.005, -10.209, -10.21], [-6.222, -4.214, -9.12], [-2.163, -4.215, -8.997], [1.984, -4.154, -8.904], [2.2, -8.27, -8.746], [-2.072, -8.349, -8.51], [0.112, -8.327, -7.254], [-0.098, -4.17, -7.439], [-4.026, -12.531, -7.412], [-4.303, -8.349, -7.328], [-4.214, -4.216, -7.482], [0.003, -6.202, -5.874], [0.01, -2.094, -5.929], [-4.17, -10.463, -5.897], [-4.202, -6.236, -5.905], [0.014, -10.502, -5.918], [-2.087, -2.087, -4.428], [2.087, -6.262, -4.428], [-6.262, -6.262, -4.428], [-2.087, -10.436, -4.428], [-2.087, -6.262, -4.428], [2.087, -8.349, -2.952], [-6.262, -8.349, -2.952], [-6.262, -4.174, -2.952], [-2.087, -8.349, -2.952], [-2.087, -4.174, -2.952], [0.0, -4.174, -1.476], [-4.174, -12.524, -1.476], [-4.174, -8.349, -1.476], [-4.174, -4.174, -1.476], [0.0, -8.349, -1.476], [0.0, -2.087, 0.0], [-4.174, -10.436, 0.0], [-4.174, -6.262, 0.0], [0.0, -10.436, 0.0], [0.0, -6.262, 0.0], [2.087, -6.262, 1.476], [-6.262, -6.262, 1.476], [-2.087, -10.436, 1.476], [-2.087, -6.262, 1.476], [-2.087, -2.087, 1.476], [-6.262, -8.349, 2.952], [-6.262, -4.174, 2.952], [-2.087, -8.349, 2.952], [-2.087, -4.174, 2.952], [2.087, -8.349, 2.952], [0.0, 0.0, 4.428], [-4.174, -8.349, 4.428], [-4.174, -4.174, 4.428], [0.0, -8.349, 4.428], [0.0, -4.174, 4.428], [-4.228, -10.459, 5.902], [-4.197, -6.259, 5.909], [0.053, -10.427, 5.88], [0.032, -6.255, 5.929], [-0.003, -2.086, 5.933], [-6.268, -6.387, 7.422], [-2.077, -10.5, 7.246], [-2.091, -6.125, 7.35], [-2.086, -1.97, 7.421], [2.089, -6.323, 7.467], [-2.098, -8.356, 8.57], [-6.258, -4.214, 8.75], [-2.118, -4.015, 8.878], [2.033, -4.297, 8.995], [2.067, -8.338, 9.125], [-4.055, -8.355, 10.185], [-0.268, -8.272, 10.306], [-4.254, -4.189, 10.331], [-8.189, -4.301, 10.407], [-0.128, -4.059, 10.522], [-7.021, -6.333, 11.606], [-3.432, -6.311, 11.61], [-1.164, -6.223, 11.667], [-3.145, -10.435, 11.703], [-0.917, -10.37, 11.728], [-7.414, -4.296, 13.435], [-0.304, -1.651, 14.053], [-2.346, -7.991, 14.09], [-5.258, -8.364, 14.129], [-5.747, -5.402, 14.191], [-2.698, -4.956, 14.167], [-3.18, -2.076, 14.197], [1.427, -2.996, 14.201], [0.162, -4.601, 14.198], [0.582, -7.589, 14.218], [3.577, -7.241, 14.266], [-3.917, -6.709, 14.24], [-4.447, -3.76, 14.334], [-3.656, -9.684, 14.286], [-1.0, -6.282, 14.275], [-2.047, -11.036, 14.368], [-0.758, -9.248, 14.35], [2.243, -8.736, 14.454], [-1.486, -3.291, 14.447], [1.853, -5.893, 16.41], [-5.268, -8.412, 16.32], [-2.824, -5.094, 16.372], [-5.776, -5.422, 16.396], [0.256, -4.625, 16.373], [-4.467, -3.807, 16.503], [0.539, -7.479, 16.407], [-3.212, -2.155, 16.424], [1.372, -2.896, 16.4], [3.478, -7.155, 16.465], [-1.911, -10.852, 16.488], [-3.575, -9.619, 16.459], [-4.02, -6.767, 16.424], [2.248, -8.85, 16.493], [-0.729, -9.126, 16.47], [-1.473, -3.363, 16.475], [-1.134, -6.281, 16.484], [-7.383, -4.182, 16.588], [-1.099, -6.337, 18.73], [-7.38, -4.265, 18.743], [-5.326, -8.366, 18.571], [-3.227, -2.103, 18.621], [-3.63, -9.562, 18.71], [-1.529, -3.328, 18.738], [2.305, -8.786, 18.741], [-3.964, -6.7, 18.662], [0.158, -4.679, 18.584], [-1.944, -10.933, 18.659], [-0.278, -1.71, 18.688], [-2.359, -7.956, 18.668], [0.608, -7.544, 18.621], [-5.672, -5.468, 18.597], [1.326, -2.969, 18.7], [-0.764, -9.214, 18.673], [3.462, -7.059, 18.63], [-2.787, -4.989, 18.579], [-3.197, -2.187, 20.772], [-5.286, -8.438, 20.738], [-7.421, -4.209, 20.918], [-1.161, -6.301, 20.9], [-5.706, -5.393, 20.756], [0.559, -7.478, 20.769], [0.188, -4.623, 20.737], [-1.882, -10.881, 20.787], [2.225, -8.843, 20.902], [-4.04, -6.748, 20.856], [1.813, -5.872, 20.803], [-4.445, -3.792, 20.806], [-1.477, -3.361, 20.908], [-3.563, -9.623, 20.879], [3.426, -7.128, 20.766], [-2.829, -5.042, 20.739], [1.39, -2.909, 20.859], [-0.684, -9.169, 20.875], [-1.103, -6.344, 23.114], [-7.36, -4.268, 23.078], [-5.326, -8.381, 22.918], [-3.237, -2.106, 22.983], [-3.62, -9.576, 23.087], [-1.546, -3.318, 23.123], [2.29, -8.788, 23.114], [-3.971, -6.707, 23.09], [0.128, -4.664, 22.962], [-1.941, -10.928, 22.979], [-0.281, -1.704, 23.055], [-2.358, -7.961, 23.056], [0.601, -7.55, 22.977], [-5.651, -5.468, 22.941], [1.331, -2.967, 23.074], [-0.752, -9.22, 23.098], [3.488, -7.085, 22.98], [-2.779, -4.999, 22.976]]}, "structure_relaxed_in_r2scan": {"lattice_angstrom": [[-8.349, -4.174, 0.0], [4.174, -8.349, 0.0], [-0.726, 0.417, 41.661]], "species": ["N", "N", "N", "N", "N", "N", "Nb", "N", "N", "Nb", "Nb", "Nb", "Nb", "Nb", "Nb", "Nb", "N", "N", "Nb", "Nb", "N", "N", "Nb", "Nb", "N", "Nb", "N", "Nb", "Nb", "N", "Nb", "N", "N", "N", "N", "N", "P", "P", "P", "P", "P", "In", "In", "In", "In", "In", "P", "P", "P", "P", "P", "In", "In", "In", "In", "In", "P", "P", "P", "P", "P", "In", "In", "In", "In", "In", "P", "P", "P", "P", "P", "In", "In", "In", "In", "In", "P", "P", "P", "P", "P", "In", "In", "In", "In", "In", "P", "P", "P", "P", "P", "In", "In", "In", "In", "In", "P", "P", "P", "P", "P", "In", "In", "In", "In", "In", "P", "P", "P", "P", "P", "In", "In", "In", "In", "In", "P", "P", "P", "P", "P", "Nb", "N", "N", "N", "N", "N", "N", "Nb", "N", "N", "N", "Nb", "Nb", "Nb", "Nb", "N", "Nb", "Nb", "Nb", "N", "Nb", "Nb", "Nb", "Nb", "N", "Nb", "Nb", "N", "Nb", "Nb", "N", "N", "N", "N", "N", "N", "N", "Nb", "Nb", "N", "N", "Nb", "Nb", "Nb", "Nb", "N", "N", "N", "N", "N", "N", "Nb", "Nb", "N", "N", "Nb", "Nb", "N", "N", "Nb", "Nb", "Nb", "Nb", "N", "N", "N", "N", "N", "N", "Nb", "Nb", "N", "N", "Nb", "Nb", "N", "N", "Nb", "Nb", "Nb", "Nb", "N", "N", "N", "N", "N", "N", "Nb", "Nb", "N", "N"], "cartesian_positions_angstrom": [[-6.216, -7.415, -16.517], [-6.712, -4.552, -16.468], [-3.296, -7.12, -16.444], [-1.224, -0.87, -16.427], [0.025, -9.5, -16.424], [-0.446, -6.643, -16.451], [-4.548, -8.816, -16.473], [-0.737, -3.718, -16.425], [-2.82, -9.991, -16.461], [-4.928, -5.703, -16.494], [-5.328, -2.863, -16.47], [1.272, -7.826, -16.418], [0.93, -4.991, -16.435], [-4.26, -11.624, -16.458], [-2.487, -2.559, -16.437], [-2.101, -5.404, -16.462], [2.516, -6.223, -16.49], [-3.71, -4.133, -16.484], [-6.293, -7.535, -14.479], [-6.597, -4.62, -14.466], [0.518, -2.049, -14.437], [-4.6, -8.663, -14.362], [-1.144, -0.777, -14.316], [-0.849, -3.638, -14.291], [-4.962, -5.816, -14.328], [-3.276, -6.92, -14.271], [1.3, -7.973, -14.257], [-0.22, -6.676, -14.229], [-0.024, -9.726, -14.248], [-2.536, -2.48, -14.26], [-3.112, -9.952, -14.278], [0.858, -5.006, -14.22], [-5.488, -2.888, -14.234], [-4.135, -11.646, -14.229], [-1.996, -5.394, -14.206], [-1.694, -8.31, -14.09], [-0.338, -2.147, -11.97], [-4.072, -7.325, -11.701], [-4.016, -9.575, -11.694], [0.002, -7.13, -11.61], [0.004, -9.378, -11.61], [-6.409, -6.418, -10.608], [2.167, -6.276, -10.415], [-2.138, -1.947, -10.26], [-2.09, -6.475, -10.215], [-2.038, -10.201, -10.199], [-6.228, -4.207, -9.113], [-2.173, -4.208, -8.977], [1.983, -4.183, -8.908], [2.192, -8.261, -8.754], [-2.071, -8.336, -8.508], [0.115, -8.322, -7.257], [-0.097, -4.169, -7.444], [-4.034, -12.532, -7.42], [-4.306, -8.352, -7.338], [-4.225, -4.218, -7.474], [0.001, -6.198, -5.871], [0.007, -2.093, -5.926], [-4.171, -10.463, -5.895], [-4.202, -6.243, -5.899], [0.013, -10.496, -5.914], [-2.087, -2.087, -4.428], [2.087, -6.262, -4.428], [-6.262, -6.262, -4.428], [-2.087, -10.436, -4.428], [-2.087, -6.262, -4.428], [2.087, -8.349, -2.952], [-6.262, -8.349, -2.952], [-6.262, -4.174, -2.952], [-2.087, -8.349, -2.952], [-2.087, -4.174, -2.952], [0.0, -4.174, -1.476], [-4.174, -12.524, -1.476], [-4.174, -8.349, -1.476], [-4.174, -4.174, -1.476], [0.0, -8.349, -1.476], [0.0, -2.087, 0.0], [-4.174, -10.436, 0.0], [-4.174, -6.262, 0.0], [0.0, -10.436, 0.0], [0.0, -6.262, 0.0], [2.087, -6.262, 1.476], [-6.262, -6.262, 1.476], [-2.087, -10.436, 1.476], [-2.087, -6.262, 1.476], [-2.087, -2.087, 1.476], [-6.262, -8.349, 2.952], [-6.262, -4.174, 2.952], [-2.087, -8.349, 2.952], [-2.087, -4.174, 2.952], [2.087, -8.349, 2.952], [0.0, 0.0, 4.428], [-4.174, -8.349, 4.428], [-4.174, -4.174, 4.428], [0.0, -8.349, 4.428], [0.0, -4.174, 4.428], [-4.224, -10.454, 5.908], [-4.182, -6.263, 5.918], [0.054, -10.426, 5.879], [0.036, -6.256, 5.93], [-0.006, -2.086, 5.93], [-6.265, -6.393, 7.41], [-2.071, -10.501, 7.25], [-2.074, -6.136, 7.366], [-2.086, -1.973, 7.424], [2.089, -6.316, 7.478], [-2.072, -8.363, 8.598], [-6.264, -4.225, 8.73], [-2.092, -4.022, 8.878], [2.058, -4.28, 9.003], [2.059, -8.341, 9.126], [-4.033, -8.358, 10.193], [-0.252, -8.301, 10.351], [-4.248, -4.221, 10.275], [-8.2, -4.27, 10.396], [-0.088, -4.064, 10.517], [-7.073, -6.275, 11.627], [-3.408, -6.302, 11.603], [-1.143, -6.212, 11.689], [-3.184, -10.438, 11.726], [-0.958, -10.468, 11.735], [-7.409, -4.271, 13.557], [-0.28, -1.592, 14.159], [-2.357, -7.904, 14.159], [-5.273, -8.336, 14.094], [-5.739, -5.314, 14.285], [-2.748, -4.899, 14.242], [-3.14, -1.966, 14.027], [1.444, -2.956, 14.246], [0.133, -4.529, 14.205], [0.604, -7.497, 14.24], [3.633, -7.212, 14.365], [-3.918, -6.671, 14.249], [-4.418, -3.563, 14.255], [-3.679, -9.61, 14.309], [-0.966, -6.228, 14.315], [-2.04, -10.984, 14.453], [-0.743, -9.185, 14.343], [2.235, -8.672, 14.447], [-1.489, -3.202, 14.452], [1.86, -5.829, 16.448], [-5.267, -8.39, 16.334], [-2.799, -5.048, 16.469], [-5.812, -5.335, 16.53], [0.26, -4.572, 16.413], [-4.47, -3.789, 16.427], [0.54, -7.366, 16.462], [-3.226, -2.114, 16.351], [1.403, -2.85, 16.448], [3.487, -7.096, 16.536], [-1.905, -10.795, 16.582], [-3.549, -9.554, 16.494], [-4.051, -6.705, 16.412], [2.212, -8.766, 16.49], [-0.712, -9.061, 16.452], [-1.464, -3.302, 16.476], [-1.167, -6.231, 16.532], [-7.422, -4.135, 16.558], [-1.105, -6.304, 18.718], [-7.381, -4.252, 18.71], [-5.342, -8.303, 18.605], [-3.248, -2.038, 18.622], [-3.629, -9.472, 18.73], [-1.539, -3.22, 18.681], [2.307, -8.733, 18.731], [-3.94, -6.655, 18.611], [0.122, -4.622, 18.632], [-1.949, -10.896, 18.688], [-0.28, -1.656, 18.664], [-2.351, -7.903, 18.656], [0.622, -7.494, 18.671], [-5.636, -5.404, 18.641], [1.324, -2.927, 18.695], [-0.755, -9.161, 18.658], [3.495, -6.999, 18.68], [-2.77, -4.922, 18.658], [-3.191, -2.137, 20.831], [-5.265, -8.403, 20.782], [-7.421, -4.132, 20.908], [-1.174, -6.235, 20.853], [-5.706, -5.325, 20.756], [0.56, -7.404, 20.839], [0.223, -4.56, 20.807], [-1.868, -10.817, 20.789], [2.219, -8.802, 20.883], [-4.047, -6.7, 20.83], [1.82, -5.813, 20.85], [-4.454, -3.727, 20.84], [-1.468, -3.323, 20.848], [-3.555, -9.582, 20.882], [3.402, -7.087, 20.795], [-2.866, -4.979, 20.833], [1.406, -2.843, 20.852], [-0.676, -9.107, 20.864], [-1.086, -6.314, 23.002], [-7.342, -4.219, 23.099], [-5.334, -8.291, 22.979], [-3.255, -2.03, 23.016], [-3.637, -9.49, 23.049], [-1.544, -3.224, 23.057], [2.311, -8.721, 23.089], [-3.949, -6.629, 23.054], [0.121, -4.614, 23.008], [-1.959, -10.878, 22.999], [-0.271, -1.637, 23.036], [-2.364, -7.899, 23.026], [0.613, -7.518, 23.015], [-5.647, -5.423, 22.957], [1.315, -2.916, 23.042], [-0.783, -9.172, 23.092], [3.507, -7.018, 23.002], [-2.756, -4.919, 23.004]]}}], "notes_on_the_results": {"notes": ["in cells 2 and 3 the two interfaces together are rich in the semiconductor's anions, as the search could choose among a face's endings and add atoms; a real contact with fewer to draw on could have another barrier", "the chemical potentials given are in the middle of the range that the two crystals allow; the search could add or remove atoms at those, as if from a reservoir, and the interface energy includes what that gained; had the two crystals been their only source, with pure elements left over, the same cells would give about 1.9 J/m², or less if those elements reacted in turn", "at electron barriers under 0.09 eV the Fermi level is inside r²SCAN's own conduction band, whose electrons may hold the barrier up"]}, "run_times": ["structure search with the learned potential PET-MAD, 4 runs (212 to 233 atoms): 977 to 1,575 s each on 16 vCPUs (AMD EPYC).", "r²SCAN relaxation in our DFT code, 3 runs (212 to 233 atoms): 574 to 3,203 s each on 16 vCPUs (AMD EPYC, Intel Xeon).", "r²SCAN single point in our DFT code (233 atoms): 246 s on 60 vCPUs (AMD EPYC).", "r²SCAN single point in our DFT code, 2 runs (212 atoms): 172 to 261 s each on 60 vCPUs (AMD EPYC)."]}